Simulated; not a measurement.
{"formula": "VAl3", "space_group": "I4/mmm", "property": "optical response and colour of a metal", "method": {"name": "r²SCAN", "program": "dft", "known_error": "In our tests on 21 metals, its reflectance near 633 nm missed the measured one by 4 percentage points in the median, but by 19 to 28 in copper, TiN and AuAl₂, and in an earlier test by 38 in VN."}, "notes": ["The spectrum is that of independent particles, without local fields or spin–orbit coupling. The free electrons' damping isn't calculated, but taken as 0.1 eV. The transitions between bands are smeared by 0.1 eV, and their lifetimes, which would smooth peaks and dips, are left out.", "A reflectance is a flat surface's at normal incidence, and the colour is that of its mirror reflection in daylight. They and ε are means over polarisations. The film is free-standing and has that mean ε, and the sunlight is AM1.5G. The sphere is far smaller than the wavelength, and a value for a range is a mean over photon energy."], "caution": "Some of these results are doubtful; see the notes after them.", "structure": {"cell": {"a": 3.744, "c": 8.24}, "sites": [["V", "2a", 0, 0, 0], ["Al", "2b", 0, 0, 0.5], ["Al", "4d", 0, 0.5, 0.25]], "relaxed_in": "r²SCAN", "starting_structure": "a calculated one from the Materials Project"}, "values": {"unscreened_plasma_energy_of_free_electrons_eV": null, "polarisation_of_plasmon_and_onset": "none, as they are those of the mean ε", "lowest_plasmon_eV": null, "interband_onset_eV": null, "reflectance_percent": {"450 nm": 57, "550 nm": 59, "633 nm": 53, "650 nm": 53}, "permittivity_at_633_nm": {"ε1": 20, "ε2": 23}, "interband_ε2": {"0.5 eV": 17, "0.75 eV": 17, "1 eV": 15, "1.25 eV": 16, "1.5 eV": 25, "2 eV": 23, "3 eV": 23, "5 eV": 22}, "colour_CIELAB": {"L*": 80, "a*": -3, "b*": 0, "C*": 3}, "sunlight_absorbed_by_an_opaque_piece_percent": 47, "daylight_through_a_10_nm_film_percent": 13, "width_of_hyperbolic_range_eV": 0.0, "absorption_of_a_small_sphere_in_water_um2_per_um3": {"400 to 700 nm": 7.5, "700 to 1350 nm": 2.1}, "mean_interband_ε2_from_800_to_2500_nm": 17}, "ground_state": {"method": "r²SCAN", "program": "dft", "energy_above_hull_meV_per_atom": 0, "magnetic_order": "none"}, "notes_on_the_results": {"notes": ["In this method it is a semimetal, whose few free carriers depend on how the Fermi level is smeared. Their plasma energy comes out about 1.3 eV (1.2 across c and 1.4 along c), which is too rough to count as a value, and the plasmon gets none either.", "Up to 8 eV, the mean ε₂ of the transitions between bands has local peaks of 28 at 1.6 eV, 33 at 2.4 eV and 23 at 5.1 eV. It is already over 1 at 0.3 eV, the lowest energy that is looked at, so no onset is given.", "At 633 nm, depending on the polarisation, it reflects 50% across c and 60% along c, a contrast of 10 points.", "Between 0.5 and 5 eV, a small sphere of it in water absorbs with its most prominent peak at 4.76 eV, where its cross-section for each volume is 31 μm² per μm³ and ε is −2.9 + 16i for the polarisation that absorbs most. The sphere's plasmon needs ε₁ near −3.5 and a small ε₂.", "From 4.05 eV to 5.13 eV, ε₁ is negative for one polarisation and positive for another, and that is the widest of several such stretches. But to count as hyperbolic it has to be larger in size than ε₂ in both, and no such range is 0.05 eV wide. Within that stretch it comes nearest at 5.01 eV, where ε is −6.8 + 21i across c and 8.5 + 24i along c.", "The remaining notes are on the crystal's structure and ground state.", "The ground state's bands, in r²SCAN, touch or overlap only slightly, and that functional can close a real gap."]}, "run_times": {"this_property": ["r²SCAN single point with independent-particle optics (4 atoms, 1,024 k-points, 24 empty bands): 89 s on 4 vCPUs (AMD EPYC)."]}}